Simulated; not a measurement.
{"formula": "CuInP2Se6", "space_group": "P-31c", "property": "barrier to an ion's migration", "of": {"ion": "Cu", "charge": 1, "mechanism": "interstitial", "path": "the easiest"}, "method": {"name": "a search for hops in the learned potential PET-MAD, which gave no path to be calculated in r²SCAN+rVV10", "program": "UPET 0.3.1 and ASE 3.30", "known_error": "For insulators' own interstitials we have compared only four barriers with measurements, and plain r²SCAN was 0.2 to 0.4 eV too low for F in three fluorites, and 0.06 for Ag in AgBr."}, "notes": ["Within one search, any second potential only recalculates the energies, with no atom moved, and its figures aren't given here.", "The remaining notes are on the crystal's structure and ground state.", "A real form can lie above another if it is made at high pressure or temperature. DFT can also misrank two forms, as r²SCAN puts rutile above anatase, and hcp Co above bcc.", "r²SCAN+rVV10 puts Cu's and Ag's filled d levels too high, so such a compound's gap is typically 0.6 to 1.1 eV too narrow, and can close."], "caution": "The crystal's structure or ground state is in some doubt; see the notes after the results.", "structure": {"cell": {"a": 6.369, "c": 13.322}, "sites": [["Cu", "2c", "1/3", "2/3", 0.25], ["In", "2a", 0, 0, 0.25], ["P", "4f", "1/3", "2/3", 0.6657], ["Se", "12i", 0.0064, 0.3474, 0.1225]], "relaxed_in": "r²SCAN+rVV10", "starting_structure": "a calculated one from the Materials Project"}, "values": {"barrier_eV": null}, "ground_state": {"method": "r²SCAN+rVV10", "program": "dft", "energy_above_hull_meV_per_atom": 13, "magnetic_order": "none"}, "notes_on_the_results": {"notes": ["No barrier is given, since the perfect crystal is unstable in the learned potential PET-MAD: relaxed from small random shifts, its atoms end up to 0.7 Å from their sites, and its energy falls by 5 meV per atom, which is too far for the search to follow hops between those sites. That rests on structures that the potential relaxed and DFT didn't.", "The remaining notes are on the crystal's structure and ground state.", "The crystal lies 13 meV per atom above another structure of this formula, one from our own calculations in space group P31c."]}, "run_times": {"this_property": ["The learned potential PET-MAD, relaxations and nudged elastic bands for an interstitial's hops, unfinished (61 atoms): 27 s on 16 vCPUs (AMD EPYC)."]}}